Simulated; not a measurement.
{"formula": "Ca5Au2N4", "space_group": "P4/ncc", "property": "spin–orbit splittings at the band edges", "method": {"name": "r²SCAN with spin–orbit coupling", "program": "dft", "known_error": "In our tests on 11 semiconductors with no atom heavier than tellurium, r²SCAN's split-off energies were typically 5% under the measured ones (in Carrier and Wei, arXiv:cond-mat/0403409), while its gaps are usually too narrow, and its spin splittings have had only one test against measurement (Sakano et al., arXiv:1205.3005)."}, "notes": ["The bands, and so the gap, were made self-consistent with spin–orbit coupling, with no atom moved.", "The crystal has an inversion, which with time reversal keeps every level twofold, so no band's spins are split."], "structure": {"origin_choice": 2, "cell": {"a": 7.946, "c": 13.075}, "sites": [["Ca", "4c", 0.25, 0.25, 0.1325], ["Ca", "16g", 0.0767, 0.6338, 0.0855], ["Au", "8f", 0.092, 0.908, 0.25], ["N", "16g", 0.0505, 0.6382, 0.9045]], "relaxed_in": "r²SCAN", "starting_structure": "a calculated one from the Materials Project"}, "values": {"r²SCAN_gap_without_the_coupling_eV": 0.54, "r²SCAN_gap_with_the_coupling_eV": 0.48, "valence_top_at": "Γ", "conduction_bottom_at": "Z", "valence_spin_splitting_meV": 0, "valence_spin_splitting_coefficient_α_eV_Å": 0, "conduction_spin_splitting_meV": 0, "conduction_spin_splitting_coefficient_α_eV_Å": 0}, "ground_state": {"method": "r²SCAN", "program": "dft", "energy_above_hull_meV_per_atom": 20, "magnetic_order": "none"}, "notes_on_the_results": {"notes": ["Without the coupling, neither edge is a threefold level that lies clear of the other bands, so no split-off energy is given.", "The remaining notes are on the crystal's structure and ground state.", "At its size, the gap in r²SCAN is typically 20 to 40% too narrow, by our tests, and can be under half the real one."]}, "run_times": {"this_property": ["r²SCAN+SOC single point with band energies (44 atoms, 16 k-points, with a search for the band edges over many further k-points): 85 s on 16 vCPUs (Intel Xeon)."]}}